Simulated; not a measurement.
{"formula": "KCu3F9", "space_group": "Amm2", "property": "orbital make-up of the electronic states", "method": {"name": "r²SCAN, with Löwdin's projections of the states", "program": "our DFT code", "known_error": "In our tests on 61 crystals, our DFT code and VASP agreed within 0.05 eV on a centre and 1 point on a share nine times in ten, but another choice of orbitals often changes a share by 10 to 60% of itself, and typically moves a centre by 0.1 eV, or by 0.3 for an early metal's d and 0.7 for a metal's p."}, "notes": ["Our DFT code projects the states on free atoms' orbitals, made orthogonal by Löwdin's method, and our own script averages over energy, so counts and shares are approximate.", "A shell's centre is the mean energy of the middle 80% of its filled states, over all its element's atoms, and its marks are the means around their 10% and 90% points. Its count includes its share of the bonds, so a formally empty shell has one too.", "What a shell has below the lowest energy that is counted, as in the 2s bands of N, O and F, is left out, so its count can be short.", "Energies are from the Fermi level, and states are counted down to −12 eV, or −17 for K 3p. A shell may have gaps between its marks, so its centre is a mean and needn't be a level. Weight in a distant band can pull a mark far out, and the centre too.", "Densities of states are of both spins, and are converged to about 5%, except beside narrow peaks and in dips. Those at the Fermi level are averaged over about 0.1 eV, so beside a steep edge they take in its tail.", "The empty d shell of K isn't projected on, though those of Ca, Sr and Ba are. So the other atoms' figures take in part of that weight, and can read up to about a fifth higher than they would beside one of those three.", "The rest of the states lies in shells that aren't named, such as most elements' outer s, or in no orbital, as between the atoms. Most metals' empty p shells aren't projected on, so their neighbours' counts and shares take in part of that weight.", "The remaining notes are on the crystal's structure and ground state.", "A non-collinear magnetic order, of which none was calculated, may be lower.", "Without a U, r²SCAN can turn an insulating oxide or halide with moments into a metal.", "r²SCAN can give a metal moments that are too large, or that the real one lacks, and can choose the wrong order."], "values": {"filled_shells": {"K 3p": {"electrons_per_atom": 6.0, "centre_eV": -11.8, "lower_mark_eV": -11.9, "upper_mark_eV": -11.8}, "Cu 3d": {"electrons_per_atom": 8.8, "centre_eV": -3.72, "lower_mark_eV": -6.2, "upper_mark_eV": -1.6}, "F 2p": {"electrons_per_atom": 5.7, "centre_eV": -3.59, "lower_mark_eV": -6.2, "upper_mark_eV": -1.8}}, "states_at_the_fermi_level_per_eV_per_atom": 0.075, "mean_states_per_eV_per_atom_in_ranges_from_the_fermi_level": {"−1.5 to 0 eV": 0.18, "−0.3 to 0 eV": 0.076, "0 to 0.3 eV": 0.085, "0 to 1.5 eV": 0.24}, "shares_at_the_fermi_level_percent": {"Cu 3d": 69, "F 2p": 27, "the rest": 4}, "states_at_the_fermi_level_per_eV_per_atom_of_its_element": {"Cu 3d": 0.22, "F 2p": 0.03}}, "structure": {"cell": {"a": 3.851, "b": 12.457, "c": 7.205}, "sites": [["K", "2a", 0, 0, 0], ["Cu", "2b", 0.5, 0, 0.44], ["Cu", "4e", 0.5, 0.2497, 0.6892], ["F", "2a", 0, 0, 0.4302], ["F", "4d", 0, 0.2472, 0.1886], ["F", "4e", 0.5, 0.0993, 0.2365], ["F", "4e", 0.5, 0.1023, 0.6312], ["F", "4e", 0.5, 0.2032, 0.9384]], "relaxed_in": "r²SCAN", "starting_structure": "a calculated one from the Alexandria database"}, "ground_state": {"method": "r²SCAN", "program": "our DFT code", "energy_above_hull_meV_per_atom": 1, "magnetic_order": "antiferromagnetic"}, "notes_on_the_results": {"notes": ["Within 1.5 eV of the Fermi level the density of states, per eV and atom and averaged over about 0.1 eV, is highest (0.93) at the lower end of that range. Within 1.5 eV of the Fermi level it is lowest (0.075) at the Fermi level.", "The remaining notes are on the crystal's structure and ground state.", "The crystal's relaxation began in space group P6/mmm with 13 atoms in the primitive cell, and didn't keep that symmetry."]}, "run_times": {"this_property": ["Our DFT code, r²SCAN single point with density of states (26 atoms, 135 k-points, 918-point k-mesh for the density of states, spin-polarised): 6.5 min on 16 vCPUs (Intel Xeon)."]}}